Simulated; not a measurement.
{"formula": "Li2O2", "space_group": "Pnma", "property": "elastic stiffness", "method": {"name": "r²SCAN, from the stresses under strains of about 1% with the atoms relaxed, at 0 K", "program": "dft", "known_error": "In our tests of r²SCAN on semiconductors and insulators without moments, the bulk modulus was typically 6% from the measured one (167 crystals), and the shear modulus 4%, mostly too high (57)."}, "notes": ["The constants are the independent ones, in Voigt's notation, with x along a and y in the plane of a and b.", "The first three moduli are a polycrystal's, as Hill's means of Reuss's and Voigt's bounds, and they give the sound speeds and the Debye temperature. The hydrostatic bulk modulus is a single crystal's, in the limit of zero pressure. The minimum conductivity is Cahill's estimate of what vibrations alone would carry in the same solid fully disordered, at high temperature, and isn't the crystal's.", "An elastically stable crystal can still have unstable vibrations.", "The remaining notes are on the crystal's structure and ground state.", "The gap in r²SCAN is typically 20 to 30% too narrow, by our tests."], "caution": "Some of these results are doubtful; see the notes after them.", "structure": {"cell": {"a": 5.306, "b": 3.955, "c": 6.134}, "sites": [["Li", "4c", 0.0693, 0.25, 0.1373], ["Li", "4c", 0.0981, 0.25, 0.6104], ["O", "8d", 0.2489, 0.5588, 0.3765]], "relaxed_in": "r²SCAN", "starting_structure": "a calculated one from the Alexandria database"}, "values": {"bulk_modulus_GPa": 81.8, "shear_modulus_GPa": 49.4, "young_modulus_GPa": 123, "poisson_ratio": 0.25, "elastically_stable": true, "elastic_constants_GPa": {"C11": 179, "C12": 3.3, "C13": 50.2, "C22": 253, "C23": 8.1, "C33": 183, "C44": 22.8, "C55": 66.1, "C66": 22.9}, "density_g_per_cm3": 2.37, "hydrostatic_bulk_modulus_GPa": 81.7, "bulk_modulus_bounds_GPa": [81.7, 82.0], "shear_modulus_bounds_GPa": [39.6, 59.2], "universal_anisotropy_index": 2.5, "bulk_over_shear_modulus": 1.66, "young_moduli_along_x_y_z_GPa": [165, 253, 169], "linear_compressibilities_along_x_y_z_per_TPa": [4.37, 3.76, 4.1], "longitudinal_sound_speed_km_per_s": 7.9, "transverse_sound_speed_km_per_s": 4.57, "mean_sound_speed_km_per_s": 5.07, "debye_temperature_K": 753, "minimum_lattice_thermal_conductivity_W_per_m_K": 2.4}, "measured": ["Measured on Li2O2 (P63/mmc): bulk modulus 94.77 GPa (powder, synchrotron XRD in a diamond anvil cell to 57 GPa).", "Measured on Li2O2 (P63/mmc): density 2.26 g/cm³.", "Measured on Li2O2 (hexagonal, P63/mmc): density 2.31 g/cm³ (298 K).", "Measured on Li2O2 (P63/mmc): density 2.31 g/cm³."], "ground_state": {"method": "r²SCAN", "program": "dft", "energy_above_hull_meV_per_atom": 15, "magnetic_order": "none"}, "notes_on_the_results": {"notes": ["The crystal is so anisotropic that its polycrystal's shear modulus, and what follows from that, is only a rough guide.", "The remaining notes are on the crystal's structure and ground state.", "The crystal lies 15 meV per atom above another structure of this formula, one from the Materials Project in space group P6_3/mmc."]}, "run_times": {"this_property": ["r²SCAN relaxation in a fixed cell for the elastic constants, 6 runs (16 atoms, 144 k-points): from 7 s (3 steps) to 12 s (4 steps) on 16 vCPUs (AMD EPYC), summing to 56 s."]}}